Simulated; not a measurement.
{"formula": "CaAg2SiF8", "space_group": "P2/m", "property": "Bader charges", "method": {"name": "r²SCAN, with Bader's analysis of the density", "program": "our DFT code", "known_error": "In our tests on over 100 crystals, our DFT code's and VASP's mean charges of an element differed by 0.01 e in the median, and by about 0.3 e at most, in perchlorates, where our DFT code's match a calculation with all the electrons."}, "notes": ["Sites are numbered by element in the order of the structure's list, and are given only where an element's atoms differ by 0.05 e or more.", "A Bader charge is not an oxidation state: in a salt it's usually smaller, and in an alloy it also counts how the atoms share the space.", "Our own script averages the atoms' charges, and gives any maximum of the density on a bond between two like atoms of a non-metal or metalloid to those atoms.", "The remaining notes are on the crystal's structure and ground state.", "r²SCAN puts Cu's and Ag's filled d levels too high, so such a compound's gap is typically 1 to 2 eV too narrow, and can close."], "values": {"mean_charges_e": {"Ag": 0.8, "Ca": 1.71, "Si": 3.41, "F": -0.84}, "charges_of_unlike_sites_e": {"F1": -0.8, "F2": -0.85, "F3": -0.86}, "mean_basin_volumes_Å3": {"Ag": 20.3, "Ca": 12.6, "Si": 2.3, "F": 14.0}}, "structure": {"cell": {"a": 4.565, "b": 6.586, "c": 5.648, "beta": 93.02}, "sites": [["Ag", "2i", 0, 0.2735, 0], ["Ca", "1g", 0.5, 0, 0.5], ["Si", "1h", 0.5, 0.5, 0.5], ["F", "2m", 0.1132, 0, 0.2552], ["F", "2n", 0.194, 0.5, 0.3241], ["F", "4o", 0.3628, 0.3127, 0.6719]], "relaxed_in": "r²SCAN", "starting_structure": "a calculated one from the Alexandria database"}, "ground_state": {"method": "r²SCAN", "program": "our DFT code", "energy_above_hull_meV_per_atom": 81, "magnetic_order": "none"}, "run_times": {"this_property": ["Our DFT code, r²SCAN single point with Bader charges (12 atoms, 224 k-points): 17 s on 4 vCPUs (AMD EPYC)."]}}